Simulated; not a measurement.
{"formula": "LaCuZn11", "space_group": "C2/m", "property": "plasma frequency and Fermi velocity", "method": {"name": "r²SCAN", "program": "The DFT code and BoltzTraP2 26.3.1", "known_error": "In our tests on 28 metals, its plasma frequencies missed the measured ones by 13% in the median and were mostly too high, most of all in the magnets Fe and FeSn, at 1.7 and 2.6 times the measured."}, "notes": ["BoltzTraP2 interpolated the bands from 6280 irreducible k-points. The sums over the Fermi surface are at 300 K, without spin–orbit coupling. The plasma frequency is Drude's, unscreened. All electrons are taken to have one mean free path λ, which isn't calculated. Correlations that make electrons heavier are left out."], "structure": {"cell": {"a": 5.042, "b": 12.619, "c": 6.8, "beta": 111.55}, "sites": [["La", "2a", 0, 0, 0], ["Cu", "2d", 0, 0.5, 0.5], ["Zn", "2c", 0, 0, 0.5], ["Zn", "4e", 0.25, 0.25, 0], ["Zn", "8j", 0.1114, 0.3877, 0.2302], ["Zn", "8j", 0.1882, 0.1765, 0.3593]], "relaxed_in": "r²SCAN", "starting_structure": "a calculated one from the Alexandria database"}, "values": {"plasma_frequency_eV": 5.25, "rms_fermi_velocity_1e5_m_per_s": 8.34, "resistivity_times_mean_free_path_1e-16_ohm_m2": 15.9, "lowest_plasma_frequency_eV": 4.43, "highest_plasma_frequency_eV": 6.41, "resistivity_times_mean_free_path_along_best_axis_1e-16_ohm_m2": 11.6, "resistivity_times_mean_free_path_along_worst_axis_1e-16_ohm_m2": 20.4}, "ground_state": {"method": "r²SCAN", "program": "dft", "energy_above_hull_meV_per_atom": 46, "magnetic_order": "none"}, "notes_on_the_results": {"notes": ["The plasma frequency is 6.41 eV at 2° from a, 4.67 at 2° from the normal to the ab plane and 4.43 along b, with a root mean square of 5.25. On their own k-mesh, these sums have 0.23 states per eV and atom at the Fermi level.", "The resistivity times λ is 11.6 × 10⁻¹⁶ Ω m² at 2° from a, 18.9 at 2° from the normal to the ab plane and 20.4 along b, with a harmonic mean of 15.9."]}, "run_times": {"this_property": ["r²SCAN single point with band energies, 13 runs (13 atoms, 240 k-points): from 16 s (bands at 125 k-points) to 54 s (bands at 1,570 k-points) on 16 vCPUs (AMD EPYC), summing to 7.0 min.", "BoltzTraP2, band interpolation and Boltzmann transport, 4 runs (13 atoms, 6 bands): from 9 s (318 irreducible k-points) to 38 s (2,367 irreducible k-points) on 4 vCPUs (AMD EPYC), summing to 72 s.", "BoltzTraP2, band interpolation and Boltzmann transport (13 atoms, 6 bands, 6,280 irreducible k-points): 1.9 min on 32 vCPUs (AMD EPYC).", "Together these used 2.9 vCPU-hours."]}}